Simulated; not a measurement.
{"formula": "SnF4", "space_group": "I4/mmm", "property": "dielectric response", "method": {"name": "r²SCAN perturbation theory for the field, and r²SCAN+rVV10 finite displacements for the vibrations, at 0 K", "program": "dft", "known_error": "In our tests against measurements, in r²SCAN, electronic permittivities of main-group and closed-shell compounds were typically 4% too high (65 crystals), and static ones under 20 were 4% off (85, mostly measured at room temperature)."}, "notes": ["The indices and the reflectance, at normal incidence, hold well below the gap and above the vibrations, and the polarisability is by Clausius and Mossotti's relation. A single permittivity is a mean over directions, and the single index and the reflectance follow from the mean electronic permittivity. The principal indices are listed lowest first, and the birefringence is their spread.", "Tensors have x along a and y in the plane of a and b, and a Born tensor is that of the atom at its site's listed position, with a row for each direction of the field. An element's sites are numbered in the structure's order.", "The listed frequencies are harmonic, at Γ and transverse, with each degenerate set given once. Stability away from Γ wasn't calculated.", "The values leave out spin–orbit coupling.", "The remaining notes are on the crystal's structure and ground state.", "The gap of a halide in r²SCAN+rVV10 is typically 25 to 35% too narrow, by our tests."], "caution": "The crystal's structure or ground state is in some doubt; see the notes after the results.", "structure": {"cell": {"a": 4.062, "c": 7.671}, "sites": [["Sn", "2a", 0, 0, 0], ["F", "4c", 0, 0.5, 0], ["F", "4e", 0, 0, 0.2462]], "relaxed_in": "r²SCAN+rVV10", "starting_structure": "a measured one from the Crystallography Open Database"}, "values": {"static_permittivity": 8.41, "electronic_permittivity": 2.37, "ionic_permittivity": 6.04, "refractive_index": 1.54, "principal_refractive_indices": [1.538, 1.538, 1.545], "birefringence": 0.007, "reflectance_below_the_gap": 0.045, "electronic_polarisability_Å3_per_formula_unit": 4.74, "static_permittivity_tensor": [[10.6, 0, 0], [0, 10.6, 0], [0, 0, 3.99]], "electronic_permittivity_tensor": [[2.37, 0, 0], [0, 2.37, 0], [0, 0, 2.39]], "born_charges_e": [{"site": "Sn", "mean": 4.09, "tensor": [[4.36, 0, 0], [0, 4.36, 0], [0, 0, 3.55]]}, {"site": "F1", "mean": -1.19, "tensor": [[-0.64, 0, 0], [0, -2.25, 0], [0, 0, -0.67]]}, {"site": "F2", "mean": -0.86, "tensor": [[-0.73, 0, 0], [0, -0.73, 0], [0, 0, -1.11]]}], "infrared_active_frequencies_cm-1": [140, 180, 222, 550, 676], "permittivity_that_each_adds": [4.81, 0.16, 0.42, 0.54, 0.12], "other_optical_frequencies_cm-1": [199, 228, 599], "highest_polar_longitudinal_frequency_cm-1": 726}, "ground_state": {"method": "r²SCAN+rVV10", "program": "dft", "energy_above_hull_meV_per_atom": 0, "magnetic_order": "none"}, "notes_on_the_results": {"notes": ["Of the 6.04 that the ions add to the mean permittivity, 4.81 comes from the vibration at 140 cm⁻¹ (kinetic energy 71% F and 29% Sn) and 0.54 from that at 550 cm⁻¹ (92% F). The polar vibrations' mean frequency, weighted by what each adds and taken over inverse squares, is 152 cm⁻¹.", "The lowest optical vibration's kinetic energy is 71% F and 29% Sn, and the highest one's 79% F and 21% Sn.", "The structure's symmetry forbids piezoelectricity.", "The remaining notes are on the crystal's structure and ground state.", "Learned potentials relaxed some other structures of this formula and put them higher, and DFT didn't calculate them, so one may still be lower."]}, "run_times": {"this_property": ["r²SCAN+rVV10 finite-difference Γ-point phonons with their ground state (5 atoms, 128 k-points): 2.1 min on 4 vCPUs (AMD EPYC).", "r²SCAN DFPT permittivity and Born charges with their ground state (5 atoms, 128 k-points): 18 s on 4 vCPUs (AMD EPYC).", "Together these used 9.7 vCPU-minutes."]}}